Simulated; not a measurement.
{"formula": "Ta4Ir5Sb5", "space_group": "I-4", "property": "Pockels effect", "method": {"name": "r²SCAN perturbation theory for χ⁽²⁾, the Raman tensors, the Born charges and the vibrations at Γ, in a clamped cell at 0 K and at low optical frequency", "program": "The DFT code, with our own scripts for combining those by Veithen, Gonze and Ghosez's formula", "known_error": "In our tests on three crystals whose gaps in r²SCAN are under 1.5 eV, CdSe's r was 0.9 times the measured one, GaAs's 1.4 times, and CuCl's had the wrong sign."}, "notes": ["r is in Voigt's notation, with x, y and z along a, b and c. Symmetry gives the entries that aren't listed, and all change sign in the inverted crystal.", "Each largest value is over all polarisations of the light and directions of the field. The field's sense, which isn't given, is the one that makes r positive, and its parts' signs follow that.", "A field E changes the refractive index n by −n³rE/2.", "The values leave out spin–orbit coupling."], "caution": "The crystal's structure or ground state is in some doubt; see the notes after the results.", "structure": {"cell": {"a": 9.732, "c": 6.221}, "sites": [["Ta", "8g", 0.0974, 0.1983, 0.2538], ["Ir", "2a", 0, 0, 0], ["Ir", "8g", 0.1089, 0.715, 0.4758], ["Sb", "2c", 0, 0.5, 0.25], ["Sb", "8g", 0.089, 0.2185, 0.7572]], "relaxed_in": "r²SCAN", "starting_structure": "a calculated one from the Open Quantum Materials Database"}, "values": {"largest_r_pm_per_V": 0.54, "largest_n3r_pm_per_V": 34.7, "largest_n3r_over_the_permittivity_along_the_field_pm_per_V": 1.57, "of_the_largest_r": {"light_polarised": "at θ = 52° from z and φ = −29° from x", "field": "at θ = 60° from z and φ = −25° from x", "electrons_part_pm_per_V": 0.01, "ions_part_pm_per_V": 0.53, "clamped_permittivity_along_the_field": 22.2, "vibrations_that_give_most": [{"frequency_cm-1": 188, "part_pm_per_V": 0.22, "kinetic_energy": "43% on Ir, 36% on Sb and 21% on Ta"}, {"frequency_cm-1": 166, "part_pm_per_V": 0.09, "kinetic_energy": "45% on Ir, 29% on Ta and 26% on Sb"}, {"frequency_cm-1": 181, "part_pm_per_V": 0.07, "kinetic_energy": "62% on Ir, 20% on Ta and 19% on Sb"}]}, "r_pm_per_V": {"r41": 0.39, "r63": 0.36, "r51": -0.28, "r13": -0.23}, "electrons_parts_pm_per_V": {"r41": -0.01, "r63": -0.01, "r51": -0.03, "r13": -0.03}, "ions_parts_pm_per_V": {"r41": 0.4, "r63": 0.37, "r51": -0.26, "r13": -0.2}, "refractive_indices_for_light_polarised": {"across c": 4.002, "along c": 4.027}}, "ground_state": {"method": "r²SCAN", "program": "dft", "energy_above_hull_meV_per_atom": 0, "magnetic_order": "none"}, "notes_on_the_results": {"notes": ["The electrons' response keeps r²SCAN's own gap, which is about 1.1 eV on its k-mesh, though a mesh can miss the band edges. The cell is clamped, as above its acoustic resonances, so the part that a piezoelectric strain adds is left out.", "The product n³r is largest for about the same light and field as r.", "The ratio of n³r to the clamped permittivity along the field is largest for about the same light and field as r.", "The remaining notes are on the crystal's structure and ground state.", "Without spin–orbit coupling, a narrow gap in r²SCAN of a compound of Sb, Te, Hg or Tl can be too wide as well as too narrow."]}, "run_times": {"this_property": ["r²SCAN DFPT Raman tensors and χ⁽²⁾ with their ground state (14 atoms, 4×4×4 k-mesh, 6×6×6 k-mesh for the density and further k-points of its own for the field's response): 6.9 min on 16 vCPUs (Intel Xeon).", "r²SCAN DFPT Γ-point phonons, permittivity and Born charges with their ground state (14 atoms, 48 k-points, further k-points of its own for the field's response): 42 s on 16 vCPUs (AMD EPYC).", "Together these used 2.0 vCPU-hours."]}}